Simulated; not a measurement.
{"formula": "Ba2ZnSi2O7", "space_group": "C2/c", "property": "the electronic and static permittivities, Born charges and optical vibrations at Γ", "method": {"name": "the dielectric response, starting from the crystal as relaxed in B3LYP", "program": "our DFT code", "run_in": "B3LYP", "by_quantity": ["birefringence: B3LYP, of the electrons alone, at long wavelengths; in size", "refractive index: B3LYP, of the electrons alone, at long wavelengths"], "in_general": "Perturbation theory gives the electronic permittivity and, except in most magnets, the Born charges. Where it can't take the ground state's functional, another stands in. Harmonic vibrations give the ions' part. Against measurements, r²SCAN's electronic permittivity was typically 5% off (HSE06's 2%), at worst 31% high or 66% low, and the top frequency 3%. Across 120 crystals, r²SCAN's static permittivity was typically 4% off below 20, and 21% above. Our DFT code gives the electrons' response and force constants. A repeat uses VASP. Our own scripts take slopes where runs give only forces or Berry phases, impose symmetry and sum rules, find the modes, and apply Gonze and Lee's formulas.", "caveats": ["Our DFT code calculated the response to a field and the vibrations at Γ by perturbation theory in B3LYP, for the relaxed crystal. The force constants come from a coarser k-mesh than usual, and are corrected by the change that r²SCAN shows between the two. The field's k-mesh was a little too coarse. So the response is corrected by two thirds of the change that r²SCAN shows from that mesh to a converged one, since HSE06's electronic permittivity changed by about that share in our tests.", "Those differ slightly, which adds to the error of any difference between the runs, and can by itself fail a check."]}, "values": {"electronic_permittivity": 2.84, "static_permittivity": 9.5, "refractive_index": 1.687, "birefringence": 0.021, "lowest_optical_vibration_at_Γ_in_cm⁻¹": 56, "highest_vibration_at_Γ_without_the_longitudinal_shift_in_cm⁻¹": 971, "highest_vibration_at_Γ_with_the_longitudinal_shift_in_cm⁻¹": 1040}, "structure": {"cell": {"a": 8.525, "b": 10.865, "c": 8.542, "beta": 110.72}, "sites": [["Ba", "8f", 0.2269, 0.04, 0.4753], ["Zn", "4e", 0, 0.742, 0.25], ["Si", "8f", 0.1126, 0.2804, 0.1372], ["O", "4e", 0, 0.332, 0.25], ["O", "8f", 0.0278, 0.3496, 0.9571], ["O", "8f", 0.1076, 0.1326, 0.1327], ["O", "8f", 0.2023, 0.1591, 0.7686]], "relaxed_in": "B3LYP", "starting_structure": "a measured one from the Crystallography Open Database"}, "notes_on_the_results": {"notes": ["Our DFT code calculated the response to a field and the vibrations at Γ by perturbation theory in B3LYP, for the relaxed crystal. The force constants come from a coarser k-mesh than usual, and are corrected by the change that r²SCAN shows between the two. The field's k-mesh was a little too coarse. So the response is corrected by two thirds of the change that r²SCAN shows from that mesh to a converged one, since HSE06's electronic permittivity changed by about that share in our tests. Uncorrected, its mean is 2.83.", "Electronic permittivity ε∞, with the ions held: 2.84 along b, and from 2.81 to 2.88 in the plane of a and c, with a mean of 2.84. Well below the gap and above the vibrations, the mean gives a refractive index of 1.687, and the birefringence is 0.021.", "Born charges in e, as means over directions, with their range over an element's sites: Ba +2.63, Zn +2.07, Si +2.99, O −1.97 to −1.88.", "Static permittivity, with the ions free and the cell held: 7.68 along b, and from 10.4 to 10.5 in the plane of a and c, with a mean of 9.54. Of the 6.70 that the ions add to the mean, 1.18 comes from the vibration at 106 cm⁻¹ (kinetic energy 44% Ba, 23% O, 22% Zn and 12% Si), 1.01 from that at 167 cm⁻¹ (68% O and 26% Zn) and 0.97 from that at 97 cm⁻¹ (42% Ba, 24% O, 23% Zn and 11% Si). The lowest vibration that adds 0.1 or more is at 85 cm⁻¹ (91% Ba), and adds 0.13. The polar vibrations' mean frequency, weighted by what each adds and taken over inverse squares, is 140 cm⁻¹.", "Optical vibrations at Γ, without the longitudinal shift, run from 56 to 971 cm⁻¹, and number 69. The lowest one's kinetic energy is 57% O and 28% Zn, and the highest one's 53% O and 47% Si. With the field that a long polar wave brings, the highest frequency in any direction is 1040 cm⁻¹."]}, "run_times": {"this_calculation": ["Our DFT code, B3LYP DFPT Γ-point phonons with their ground state (24 atoms, 12 k-points): 27 min on 16 vCPUs (AMD EPYC).", "Our DFT code, r²SCAN DFPT Γ-point phonons with their ground state, 2 runs (24 atoms): 24 s (12 k-points) and 54 s (30 k-points) on 16 vCPUs (Intel Xeon).", "Our DFT code, B3LYP single point (24 atoms, 9 k-points): 21 s on 16 vCPUs (AMD EPYC).", "Our DFT code, B3LYP DFPT permittivity and Born charges with their ground state (24 atoms, 9 k-points): 3.8 min on 16 vCPUs (Intel Xeon).", "Our DFT code, r²SCAN DFPT permittivity and Born charges with their ground state (24 atoms, 9 k-points): 29 s on 16 vCPUs (AMD EPYC).", "Our DFT code, r²SCAN DFPT permittivity and Born charges with their ground state (24 atoms, 30 k-points, 30-point k-mesh for the density and further k-points of its own for the field's response): 20 s on 16 vCPUs (AMD EPYC).", "Together these used 8.8 vCPU-hours."]}}